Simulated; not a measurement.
{"formula": "Y5MgAg4", "space_group": "P4/mmm", "property": "optical response and colour of a metal", "method": {"name": "r²SCAN", "program": "dft", "known_error": "In our tests on 21 metals, its reflectance near 633 nm missed the measured one by 4 percentage points in the median, but by 19 to 28 in copper, TiN and AuAl₂, and in an earlier test by 38 in VN."}, "notes": ["The spectrum is that of independent particles, without local fields or spin–orbit coupling. The free electrons' damping isn't calculated, but taken as 0.1 eV. The transitions between bands are smeared by 0.1 eV, and their lifetimes, which would smooth peaks and dips, are left out.", "A reflectance is a flat surface's at normal incidence, and the colour is that of its mirror reflection in daylight. They and ε are means over polarisations. The film is free-standing and has that mean ε, and the sunlight is AM1.5G. The sphere is far smaller than the wavelength, and a value for a range is a mean over photon energy.", "r²SCAN puts the filled d bands of Ag too high, so any transitions from them begin too low, in a true metal by some tenths of an eV.", "The lowest plasmon is taken as the first energy at which ε₁ rises through zero with an ε₂ under 2, or under 5 if that zero is sharp. The strongest peak of energy loss can lie far higher. Over 8 eV ε₁ often grazes zero, so the plasmon can be many eV wide, and another zero could have counted. Its energy hasn't been tested against measurement."], "structure": {"cell": {"a": 3.642, "c": 18.529}, "sites": [["Y", "1a", 0, 0, 0], ["Y", "2g", 0, 0, 0.1953], ["Y", "2g", 0, 0, 0.3892], ["Mg", "1d", 0.5, 0.5, 0.5], ["Ag", "2h", 0.5, 0.5, 0.0971], ["Ag", "2h", 0.5, 0.5, 0.2951]], "relaxed_in": "r²SCAN", "starting_structure": "a calculated one from the Alexandria database"}, "values": {"unscreened_plasma_energy_of_free_electrons_eV": 4.14, "least_unscreened_plasma_energy_over_polarisations_eV": 3.77, "polarisation_of_plasmon_and_onset": "across c", "lowest_plasmon_eV": 11.32, "interband_onset_eV": null, "reflectance_percent": {"450 nm": 41, "550 nm": 46, "633 nm": 51, "650 nm": 52}, "permittivity_at_633_nm": {"ε1": -3.7, "ε2": 9.5}, "interband_ε2": {"0.5 eV": 69, "0.75 eV": 51, "1 eV": 24, "1.25 eV": 13, "1.5 eV": 10, "2 eV": 9.2, "3 eV": 6.4, "5 eV": 4.6}, "plasmonic_quality_−ε1/ε2_at_633_nm": 0.39, "colour_CIELAB": {"L*": 74, "a*": 3, "b*": 6, "C*": 7}, "sunlight_absorbed_by_an_opaque_piece_percent": 40, "daylight_through_a_10_nm_film_percent": 45, "width_of_hyperbolic_range_eV": 0.0, "absorption_of_a_small_sphere_in_water_um2_per_um3": {"400 to 700 nm": 31, "700 to 1350 nm": 8.3}, "mean_interband_ε2_from_800_to_2500_nm": 31}, "ground_state": {"method": "r²SCAN", "program": "dft", "energy_above_hull_meV_per_atom": 6, "magnetic_order": "none"}, "notes_on_the_results": {"notes": ["The free electrons' plasma energy is 4.14 eV (4.3 across c and 3.8 along c). The plasmon is given for light polarised across c, where the crystal conducts best. That polarisation's ε₁ first rises through zero at 3.06 eV, but with an ε₂ of 6.3 that is too damped to count as a plasmon. The lowest zero that is sharp, or has little loss, is the plasmon at 11.32 eV.", "Up to 8 eV, the mean ε₂ of the transitions between bands has local peaks of 7.3 at 4.2 eV and 7.2 at 5.8 eV. For light polarised across c, the ε₂ of the transitions between bands is already over 1 at 0.3 eV, the lowest energy that is looked at, so no onset is given. A clear window, in which it stays under 1 just above the plasmon, is looked for only where the plasmon lies under 5 eV.", "At 633 nm, depending on the polarisation, it reflects 50% across c and 53% along c, a contrast of 3 points.", "The absorption of a small sphere of it in water has no strong, clear peak between 0.5 and 5 eV, but rises to 80 μm² per μm³ by 5 eV. The sphere's plasmon needs ε₁ near −3.5 and a small ε₂.", "From 3.06 eV to 3.29 eV, ε₁ is negative for one polarisation and positive for another, and that is the widest of several such stretches. But to count as hyperbolic it has to be larger in size than ε₂ in both, and no such range is 0.05 eV wide. Within that stretch it comes nearest at 3.21 eV, where ε is 0.69 + 6.3i across c and −0.58 + 5.3i along c."]}, "run_times": {"this_property": ["r²SCAN single point with independent-particle optics (10 atoms, 288 k-points, 169 bands, k·p interpolation between the k-points): 1.9 min on 4 vCPUs (AMD EPYC)."]}}